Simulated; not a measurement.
{"material": "amorphous Ge₄₀Te₄₅Se₁₅", "nominal_atomic_percent": {"Ge": 40.0, "Se": 15.0, "Te": 45.0}, "how_its_cells_were_made": "A learned potential (a NEP) cooled 6 melts of about 100 atoms (starting temperature 1200 K) at 0.7 to 2.1 K/ps, under 0.3 GPa, and another, PET-MAD, annealed them. VASP, in r²SCAN+rVV10 without spin, then relaxed each glass's atoms and volume at 0 K. The melts were cooled under a load, which was chosen to bring six trial glasses near their measured densities. So fast a quench leaves more disorder than a real glass has, and the composition may really crystallise or unmix.", "cells": 6, "density": {"method": "The volume that VASP's r²SCAN+rVV10 gave after the learned potential's quench.", "known_error": "It was about 4% under the measured density in 32 chalcogenide glasses and films.", "g_per_cm3": 5.23}, "thermal_conductivity": {"method": "Calculated by the harmonic theory of Allen and Feldman, in r²SCAN+rVV10 without spin, by our plane-wave PAW DFT code. That relaxed each cell's atoms again at its volume, to 0.003 eV/Å, and found its force constants by perturbation theory, at 300 eV and Γ. They were interpolated to 4×4×4 wavevectors, with the long-ranged forces of the Born charges. Those forces are left out in cells 1, 2, 4 and 5, where the filled and empty levels at that k-point, which may be a defect's, lie within 0.5 eV, and the levels there are smeared by 0.05 eV. A mode's diffusivity sums its couplings to the others by the heat flux, and we gave that sum's delta function a Gaussian's standard deviation of 0.32 to 0.33 meV, which is four spacings of the lower half of the modes. The modes have Bose–Einstein statistics, and the structure is frozen at every temperature. Anharmonicity, the long free paths of sound waves, any electrons' heat and a film's interfaces are left out.", "known_error": "It usually reads low, and it failed its check on changes. For about 35 chalcogenide glasses and films at room temperature, it gave a median of about 0.75 of the measured value, and 0.6 to 1.15 for eight in ten. Most bulk selenides read about 0.7, as did Ge₂Sb₂Te₅, the best-measured film, while one laboratory's films and two Te-rich glasses mostly read high. It followed the changes among bulk Ge–Ga–Se glasses, but among like tellurides it did worse than assuming none. Other temperatures are unchecked, and many such glasses soften or crystallise below 600 K.", "numerical_tests": "In tests on about ten chalcogenide cells, another k-point moved the value at 300 K by up to 4%, and the recommended 500 eV by about 1% at most. Leaving out the Born charges' forces lowered it by 2 to 6%. VASP's force constants, with our own sum, gave 7% more in one cell. Twice the atoms moved GeSe₂'s by −1 ± 3%.", "at_300_k_w_per_m_k": 0.148, "its_standard_error_over_the_cells": 0.004, "by_cell_at_300_k_w_per_m_k": {"1": 0.147, "2": 0.146, "3": 0.134, "4": 0.159, "5": 0.144, "6": 0.159}, "thermal_diffusivity_at_300_k_mm2_per_s": 0.116, "by_temperature_w_per_m_k": {"100 K": 0.138, "150 K": 0.144, "200 K": 0.146, "250 K": 0.148, "300 K": 0.148, "400 K": 0.149, "500 K": 0.149, "600 K": 0.149}}, "minimum_thermal_conductivity": {"method": "Cahill and Pohl's formula, for comparison, with the speeds of sound from Voigt's averages of VASP's r²SCAN+rVV10 elastic constants. For those a learned potential proposed how the ions follow a strain.", "known_error": "It reads high. For about 35 chalcogenides, the value at 300 K was a median 1.3 times the measured one, and 1.1 to 2.1 for eight in ten. Such cells' Young's moduli average about 14% under the measured ones, so the speeds are probably a little low.", "longitudinal_and_transverse_speeds_km_per_s": [2.4, 1.32], "at_300_k_w_per_m_k": 0.28, "at_high_temperature_w_per_m_k": 0.28}, "thermodynamics": {"method": "Our harmonic sums over the same r²SCAN+rVV10 modes of our DFT code, at constant volume.", "known_error": "They weren't checked against measurements. They leave out anharmonicity, expansion, the glass transition and the configurational entropy.", "heat_capacity_j_per_g_k": {"100 K": 0.194, "150 K": 0.222, "200 K": 0.235, "250 K": 0.241, "300 K": 0.245, "400 K": 0.249, "500 K": 0.25, "600 K": 0.251}, "vibrational_entropy_at_300_k_j_per_k_and_mole_of_atoms": 45.0, "zero_point_energy_mev_per_atom": 22.1}, "vibrations": {"method": "Our sums over the same harmonic r²SCAN+rVV10 modes and Allen–Feldman diffusivities of our DFT code, with the cells pooled. A participation ratio is 1 where all atoms share a mode's energy equally.", "known_error": "They weren't checked against measurements. In four cells of various glasses, VASP's wavenumbers agreed within about 5 cm⁻¹ (root mean square). So small a cell describes the lowest band poorly, and overstates a localised mode's participation ratio.", "columns": ["per cent of the modes", "their mean diffusivity in mm²/s", "per cent of the conductivity at 300 K", "their mean participation ratio at Γ", "per cent of the infrared intensity at Γ, by the Born charges of cells 3 and 6"], "by_wavenumber_per_cm": {"0 to 20": [2.5, 0.53, 11.9, 0.34, 0.5], "20 to 40": [9.7, 0.29, 25.1, 0.45, 3.2], "40 to 60": [13.4, 0.202, 24.2, 0.46, 4.8], "60 to 80": [14.4, 0.149, 19.0, 0.48, 6.2], "80 to 100": [10.9, 0.098, 9.4, 0.39, 8.0], "100 to 120": [5.7, 0.052, 2.6, 0.22, 7.5], "120 to 140": [6.3, 0.035, 1.9, 0.18, 12.8], "140 to 160": [7.1, 0.03, 1.9, 0.17, 12.7], "160 to 180": [6.4, 0.024, 1.3, 0.13, 10.6], "180 to 200": [5.8, 0.018, 0.9, 0.1, 10.1], "200 to 220": [5.6, 0.018, 0.8, 0.1, 9.1], "220 to 240": [5.5, 0.018, 0.8, 0.09, 6.9], "240 to 260": [3.1, 0.008, 0.2, 0.06, 3.4], "260 to 280": [2.1, 0.004, 0.1, 0.05, 1.8], "280 to 300": [1.2, 0.003, 0.0, 0.04, 2.4], "300 to 320": [0.1, 0.0, 0.0, 0.02, 0.0]}}, "notes_on_the_results": {"remarks": ["1 of the 6 melts showed Bragg peaks at first, and ended amorphous only when cooled again, faster."]}, "run_times": ["r²SCAN+rVV10 relaxation, perturbation theory and Allen–Feldman sums in our DFT code, 4 runs (100 atoms): 1,001 to 1,070 s each on 16 vCPUs (AMD EPYC).", "r²SCAN+rVV10 relaxation, perturbation theory with a field and Allen–Feldman sums in our DFT code, 2 runs (100 atoms): 1,187 to 1,276 s each on 16 vCPUs (AMD EPYC)."]}